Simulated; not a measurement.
{"formula": "LaSi", "space_group": "Pnma", "property": "a calculation that gave no result", "of": {"calculation": "the spins' linear response", "settings": {"transition": "Curie", "functional": "r2SCAN"}}, "method": {"name": "the spins' linear response, for the crystal as relaxed in r²SCAN", "program": "dft"}, "notes": ["The remaining notes are on the crystal's structure and ground state.", "A real form can lie above another if it is made at high pressure or temperature. DFT can also misrank two forms, as r²SCAN puts rutile above anatase, and hcp Co above bcc."], "caution": "The crystal's structure or ground state is in some doubt; see the notes after the results.", "structure": {"cell": {"a": 8.463, "b": 4.026, "c": 6.082}, "sites": [["La", "4c", 0.18, 0.25, 0.1142], ["Si", "4c", 0.0316, 0.25, 0.6138]], "relaxed_in": "r²SCAN", "starting_structure": "a measured one from the Crystallography Open Database"}, "ground_state": {"method": "r²SCAN", "program": "dft", "energy_above_hull_meV_per_atom": 8, "magnetic_order": "ferromagnetic", "kind_of_order_is_decided_in_this_method": false}, "notes_on_the_results": {"notes": ["The calculation in r²SCAN gave no ordering temperature. The response couldn't be completed, as happens where a moment dies on the finer mesh or the state is unstable, so there are no values.", "The remaining notes are on the crystal's structure and ground state.", "The crystal lies 8 meV per atom above another structure of this formula, one from the Materials Project in space group Cmcm.", "The magnetic order is undecided, since a rougher run with opposed spins, which are slight within the atomic spheres, ended near or below parallel spins and wasn't followed up. DFT often gives a metal weak moments that the real one lacks, so this one's may not be real."]}, "run_times": {"this_calculation": ["r²SCAN single point (8 atoms, 80 k-points, spin-polarised, light settings): 28 s on 4 vCPUs (Intel Xeon).", "r²SCAN single point with exchange couplings, stopped by an error (8 atoms, 432 k-points, spin-polarised): 45 s on 16 vCPUs (AMD EPYC).", "Together these used 14 vCPU-minutes."]}}